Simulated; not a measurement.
{"material": "amorphous SiO₂/largely crystalline HfO₂ with an oxide layer of 75% Tl and 25% Al", "family": "dipole layers between amorphous silica and largely crystalline hafnia", "design": {"dopant": "Al", "codopant": "Tl", "share": 75}, "added_cations_1e14_per_cm2": {"Al": 1.81, "Tl": 5.44}, "method": "Learned potentials made this structure. NEP89 quenched the two films, and PET-MAD relaxed them, and then, with every mass set to 25 u, melted the middle of the stack at 5000 K, held it at 3200 K for 4.5 ps, cooled it to 1400 K in 9 ps and then to 100 K, and relaxed it. r²SCAN at 500 eV (PAW, Γ point, dipole correction) then relaxed it for up to 12 steps, towards 0.12 eV/Å. Atoms tagged 0 stayed where the potentials put them, and those tagged 2 moved as one body. The undoped stacks' and crystalline oxides' values were calculated beforehand in the DFT code, with the same PAW files. A threshold shift is the vacuum step of a blank, which is the same stack with a layer of HfO₂, less this stack's.", "check_against_measurements": "This method missed its check: for six elements, differences between mean shifts were 0.32 V off, where 0.25 was allowed and predicting no change gives 0.44. That supports a large change's direction, and not its size. The other quantities are unchecked. Measured with Al alone, in other stacks: +40 mV for each 10¹⁴/cm² (Suarez-Segovia et al., IEEE Electron Device Letters), and +0.12 V for 0.56 nm of its oxide (Zheng et al., IEEE Transactions on Electron Devices, 2022). No measured shift was compared for Tl.", "limits": "There is no silicon channel, gate metal or fixed charge, and the layer was put at the interface by hand. The potentials have no explicit long-range electrostatics. PET-MAD's energies favour large dipoles more than r²SCAN's do, so it probably exaggerates differences between layers. The slab's free faces can set its gap. The melt's height is fixed by an assumed volume for each oxide, which the added thickness mostly repeats.", "note": "This is one small glass. Its step scatters from glass to glass by 0.6 to 1.2 V, depending on the layer, so only the mean of many is a prediction. A state's shares are as the DFT code divides it among the atoms, and another division would give other shares.", "zero_of_the_shifts": "The blank only adds HfO₂ to HfO₂, which should shift nothing, yet its vacuum step lies 0.26 ± 0.05 V from that of the stack with no layer, for an unknown cause. So the zero of these shifts is unsure by about that much, and those from the blank were mostly more negative than the measured ones.", "threshold_shift_of_all_cells_V": {"mean": -1.077, "standard_error": 0.091, "cells": 123, "mean_from_the_stack_with_no_layer": -0.815}, "r2SCAN": {"vacuum_step_hafnia_less_silica_eV": -1.218, "slab_gap_eV": 3.327, "highest_filled_state_shares": {"Si": 0.02, "O": 0.66, "Hf": 0.02, "Tl": 0.3, "Al": 0.0}, "lowest_empty_state_shares": {"Si": 0.01, "O": 0.31, "Hf": 0.07, "Tl": 0.61, "Al": 0.0}, "threshold_shift_V": -0.408, "largest_force_left_eV_per_angstrom": 0.068, "dopants": {"Al": {"effective_coordination_number": 4.82, "oxygen_bond_angstrom": 1.858, "share_of_its_oxygens_on_Si": 0.0, "share_of_its_oxygens_on_Hf": 1.0}, "Tl": {"effective_coordination_number": 2.36, "oxygen_bond_angstrom": 2.521, "share_of_its_oxygens_on_Si": 0.43, "share_of_its_oxygens_on_Hf": 0.71}}, "Si_O_Si_bridges": 46, "oxygens_on_one_Si": 4, "O_O_bonds": 0}, "structure_from_the_learned_potentials": {"cell_angstrom": [10.5, 10.5, 29.0], "elements": "Si Si O O Si O O Si O Si Si Si O O O O Si Si O O O O Si O O O O O Si O Si O O O O O Si O Si O Si O O O O O O O O O Si O Si Si Si Si O Si O O O O O Si Si O O O O O O Si O O O O O O Hf O O O O O Hf O O Hf O Hf O O Hf O O O Hf Hf O Hf Hf O O Hf O O O O Hf Hf O Hf Hf Hf O O O O Hf O O O O O O O Hf O Hf Hf O O Hf O O O O Hf Hf Hf O Hf O O Tl O O Tl Tl O O O O Al Tl Al Tl Tl", "tags": "10011110111001011101001010100101101010011100011111101000111000010011101011221221211222222111112112122221121222212121111222111111212221212121112211111111111111", "positions_angstrom": [[7.187, 4.413, 12.173], [10.06, 7.42, 6.302], [2.42, 7.739, 7.44], [3.636, 8.219, 9.794], [9.258, 0.992, 11.628], [0.615, 3.5, 9.408], [6.095, 5.927, 9.868], [6.4, 3.985, 6.848], [5.901, 10.463, 10.86], [2.409, 1.506, 11.994], [8.394, 2.32, 14.104], [7.18, 6.887, 5.996], [9.618, 8.591, 7.354], [1.778, 0.964, 13.32], [2.889, 2.609, 8.364], [0.662, 9.238, 9.551], [0.62, 3.494, 11.022], [7.403, 4.985, 9.488], [6.654, 5.325, 5.906], [0.142, 4.986, 11.467], [2.307, 5.9, 5.644], [6.117, 7.909, 5.265], [4.885, 5.456, 10.899], [0.992, 3.598, 6.838], [4.127, 4.326, 10.016], [8.722, 7.001, 5.436], [9.864, 7.546, 11.324], [6.251, 1.048, 8.412], [8.091, 9.01, 7.718], [5.634, 4.882, 12.236], [3.432, 8.661, 8.29], [4.04, 1.368, 12.006], [1.955, 0.715, 10.606], [0.709, 1.144, 8.286], [7.414, 3.835, 10.664], [4.889, 4.062, 7.418], [9.412, 6.012, 11.198], [2.571, 5.163, 8.119], [4.986, 8.916, 5.89], [1.768, 8.293, 11.74], [1.531, 0.077, 9.192], [10.078, 10.082, 11.712], [0.806, 8.001, 5.398], [0.138, 6.085, 7.063], [6.625, 2.439, 6.267], [5.742, 0.172, 13.62], [8.195, 1.085, 10.418], [8.249, 5.662, 12.316], [10.088, 2.358, 11.512], [8.762, 5.836, 9.719], [3.338, 8.063, 11.362], [2.778, 10.134, 8.283], [0.355, 8.799, 11.081], [1.266, 2.675, 8.173], [3.678, 4.028, 8.484], [6.469, 0.862, 6.787], [3.872, 6.537, 11.572], [4.995, 0.061, 12.218], [7.356, 3.329, 13.326], [7.447, 4.266, 8.047], [7.717, 10.283, 6.731], [4.834, 8.659, 7.496], [3.55, 8.438, 5.203], [6.963, 0.301, 9.713], [1.484, 5.181, 6.893], [7.299, 7.582, 7.481], [2.04, 3.102, 11.686], [7.704, 9.436, 9.214], [8.588, 1.044, 13.104], [5.354, 0.035, 5.862], [4.168, 9.128, 12.229], [2.321, 7.546, 5.825], [10.219, 8.108, 19.414], [0.223, 1.244, 16.735], [3.655, 4.353, 23.746], [6.1, 7.847, 23.793], [7.7, 0.838, 20.135], [6.42, 6.095, 21.981], [7.537, 0.847, 22.261], [10.391, 7.07, 16.774], [3.699, 6.092, 21.785], [9.769, 3.094, 14.493], [4.815, 7.941, 16.047], [8.954, 9.595, 21.784], [7.538, 4.346, 22.267], [8.908, 7.847, 23.742], [3.654, 0.848, 23.736], [2.289, 7.844, 22.263], [6.095, 0.843, 23.786], [9.615, 2.954, 16.527], [5.456, 5.85, 17.754], [8.112, 2.43, 18.092], [8.819, 9.534, 19.657], [2.611, 4.346, 20.049], [8.902, 0.849, 23.738], [8.293, 4.652, 16.648], [1.231, 7.455, 18.245], [10.202, 6.095, 23.37], [0.384, 5.663, 19.082], [2.289, 4.346, 22.267], [4.954, 9.593, 23.365], [6.419, 2.597, 21.979], [1.174, 9.596, 21.983], [6.802, 4.388, 18.269], [4.991, 7.886, 19.33], [6.099, 4.342, 23.797], [0.706, 4.16, 16.74], [8.948, 2.6, 21.785], [4.951, 6.094, 23.373], [2.285, 0.847, 22.266], [3.698, 2.603, 21.786], [9.148, 6.307, 19.78], [7.54, 7.845, 22.267], [4.027, 2.704, 19.627], [1.17, 6.094, 21.976], [10.204, 0.565, 19.511], [5.034, 0.861, 19.858], [7.82, 7.88, 20.283], [9.177, 2.378, 19.761], [8.906, 4.353, 23.743], [3.702, 9.593, 21.78], [1.168, 2.596, 21.976], [2.533, 0.844, 20.114], [2.543, 7.763, 20.052], [0.327, 2.974, 18.941], [7.572, 9.613, 18.092], [1.342, 1.074, 18.364], [5.042, 9.963, 17.785], [10.201, 9.594, 23.372], [4.022, 6.069, 19.528], [0.85, 7.843, 23.793], [0.845, 0.847, 23.794], [4.951, 2.596, 23.372], [5.241, 4.414, 19.833], [0.849, 4.343, 23.793], [8.102, 4.341, 19.985], [3.658, 7.846, 23.735], [3.752, 9.576, 19.508], [10.2, 2.596, 23.37], [6.134, 7.948, 17.475], [5.567, 2.688, 18.012], [6.412, 0.852, 18.418], [6.425, 9.594, 21.973], [8.948, 6.097, 21.784], [5.194, 2.308, 14.825], [2.126, 9.546, 18.128], [2.652, 5.949, 17.978], [0.378, 10.192, 14.692], [0.9, 5.273, 14.649], [7.814, 1.891, 15.526], [7.874, 6.412, 18.29], [7.542, 7.514, 16.018], [2.696, 2.642, 18.11], [8.723, 6.424, 16.683], [3.692, 9.892, 15.517], [1.508, 4.313, 18.409], [7.512, 8.748, 13.881], [4.154, 5.755, 15.617]]}, "structure_after_r2SCAN": {"cell_angstrom": [10.5, 10.5, 29.0], "elements": "Si Si O O Si O O Si O Si Si Si O O O O Si Si O O O O Si O O O O O Si O Si O O O O O Si O Si O Si O O O O O O O O O Si O Si Si Si Si O Si O O O O O Si Si O O O O O O Si O O O O O O Hf O O O O O Hf O O Hf O Hf O O Hf O O O Hf Hf O Hf Hf O O Hf O O O O Hf Hf O Hf Hf Hf O O O O Hf O O O O O O O Hf O Hf Hf O O Hf O O O O Hf Hf Hf O Hf O O Tl O O Tl Tl O O O O Al Tl Al Tl Tl", "tags": "10011110111001011101001010100101101010011100011111101000111000010011101011221221211222222111112112122221121222212121111222111111212221212121112211111111111111", "positions_angstrom": [[7.194, 4.359, 12.179], [10.06, 7.42, 6.302], [2.42, 7.739, 7.44], [3.625, 8.188, 9.784], [9.235, 0.954, 11.67], [0.631, 3.498, 9.414], [6.098, 5.892, 9.881], [6.4, 3.985, 6.848], [5.773, 10.393, 10.783], [2.377, 1.454, 12.011], [8.429, 2.301, 14.157], [7.18, 6.887, 5.996], [9.618, 8.591, 7.354], [1.688, 0.895, 13.3], [2.889, 2.609, 8.364], [0.65, 9.225, 9.537], [0.609, 3.456, 11.028], [7.406, 4.955, 9.501], [6.654, 5.325, 5.906], [0.136, 4.946, 11.484], [2.307, 5.9, 5.644], [6.117, 7.909, 5.265], [4.889, 5.414, 10.909], [0.992, 3.598, 6.838], [4.127, 4.296, 10.017], [8.722, 7.001, 5.436], [9.848, 7.512, 11.311], [6.251, 1.048, 8.412], [8.091, 9.01, 7.718], [5.638, 4.825, 12.239], [3.432, 8.661, 8.29], [4.004, 1.301, 12.076], [1.959, 0.691, 10.6], [0.709, 1.144, 8.286], [7.414, 3.795, 10.663], [4.889, 4.062, 7.418], [9.411, 5.973, 11.204], [2.571, 5.163, 8.119], [4.986, 8.916, 5.89], [1.747, 8.244, 11.705], [1.521, 0.065, 9.19], [10.05, 10.042, 11.692], [0.806, 8.001, 5.398], [0.138, 6.085, 7.063], [6.625, 2.439, 6.267], [5.801, 0.076, 13.56], [8.085, 1.043, 10.537], [8.242, 5.623, 12.315], [10.055, 2.318, 11.463], [8.772, 5.792, 9.722], [3.32, 8.012, 11.348], [2.778, 10.134, 8.283], [0.336, 8.767, 11.062], [1.266, 2.675, 8.173], [3.678, 4.028, 8.484], [6.469, 0.862, 6.787], [3.867, 6.494, 11.564], [4.967, -0.014, 12.207], [7.391, 3.274, 13.329], [7.447, 4.266, 8.047], [7.717, 10.283, 6.731], [4.834, 8.659, 7.496], [3.55, 8.438, 5.203], [6.914, 0.272, 9.728], [1.484, 5.181, 6.893], [7.299, 7.582, 7.481], [2.016, 3.049, 11.708], [7.707, 9.442, 9.21], [8.674, 1.011, 13.189], [5.354, 0.035, 5.862], [4.13, 9.064, 12.249], [2.321, 7.546, 5.825], [10.271, 8.074, 19.429], [0.271, 1.205, 16.776], [3.738, 4.314, 23.801], [6.183, 7.809, 23.848], [7.76, 0.801, 20.184], [6.503, 6.057, 22.036], [7.62, 0.809, 22.316], [10.449, 7.026, 16.814], [3.782, 6.054, 21.84], [9.795, 3.086, 14.548], [4.816, 7.856, 16.137], [9.037, 9.556, 21.839], [7.621, 4.308, 22.322], [8.991, 7.809, 23.797], [3.737, 0.81, 23.791], [2.372, 7.806, 22.318], [6.178, 0.804, 23.841], [9.669, 2.925, 16.587], [5.525, 5.817, 17.841], [8.177, 2.388, 18.136], [8.882, 9.492, 19.711], [2.669, 4.304, 20.098], [8.985, 0.811, 23.793], [8.348, 4.621, 16.715], [1.285, 7.407, 18.282], [10.285, 6.056, 23.425], [0.452, 5.635, 19.141], [2.372, 4.308, 22.322], [5.036, 9.555, 23.42], [6.502, 2.559, 22.034], [1.257, 9.557, 22.038], [6.859, 4.344, 18.343], [5.05, 7.854, 19.39], [6.182, 4.304, 23.852], [0.761, 4.13, 16.79], [9.03, 2.562, 21.84], [5.034, 6.055, 23.428], [2.368, 0.809, 22.321], [3.781, 2.565, 21.842], [9.209, 6.273, 19.833], [7.623, 7.806, 22.322], [4.079, 2.659, 19.676], [1.253, 6.056, 22.031], [10.257, 0.532, 19.552], [5.096, 0.808, 19.914], [7.89, 7.841, 20.333], [9.232, 2.334, 19.813], [8.989, 4.314, 23.798], [3.785, 9.554, 21.836], [1.252, 2.557, 22.031], [2.597, 0.818, 20.153], [2.61, 7.72, 20.098], [0.367, 2.939, 18.979], [7.63, 9.574, 18.151], [1.388, 1.03, 18.409], [5.095, 9.925, 17.827], [10.284, 9.556, 23.427], [4.08, 6.032, 19.585], [0.933, 7.805, 23.848], [0.928, 0.809, 23.85], [5.034, 2.557, 23.427], [5.295, 4.37, 19.906], [0.932, 4.305, 23.848], [8.164, 4.303, 20.031], [3.741, 7.808, 23.79], [3.812, 9.537, 19.554], [10.283, 2.558, 23.425], [6.185, 7.914, 17.529], [5.621, 2.652, 18.093], [6.466, 0.81, 18.474], [6.508, 9.556, 22.028], [9.031, 6.059, 21.84], [5.224, 2.162, 14.849], [2.188, 9.51, 18.176], [2.718, 5.894, 18.02], [0.37, 10.109, 14.724], [1.012, 5.209, 14.699], [7.823, 1.875, 15.567], [7.943, 6.389, 18.339], [7.578, 7.468, 16.061], [2.741, 2.603, 18.161], [8.774, 6.389, 16.735], [3.704, 9.785, 15.56], [1.568, 4.276, 18.458], [7.436, 8.582, 13.844], [4.258, 5.641, 15.695]]}, "run_times": ["melt and quench of 2 cells with the learned potential PET-MAD, 64 runs (158 atoms): 2,006 to 5,754 s each on 4 vCPUs (AMD EPYC, Intel Xeon).", "r²SCAN relaxation, 123 runs (158 atoms): 98 to 1,261 s each on 16 vCPUs (AMD EPYC, Intel Xeon).", "HSE06 single point, 4 runs (158 atoms): 378 to 661 s each on 16 vCPUs (AMD EPYC, Intel Xeon)."]}